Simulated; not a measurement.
{"formula": "Ba3Mo2O9", "space_group": "R-3c", "property": "Raman spectrum", "method": {"name": "harmonic modes at Γ, from force constants, Born charges and Raman tensors by perturbation theory in r²SCAN, with Placzek's formula for a powder's areas at 532 nm and 300 K, off resonance", "program": "The DFT code, with our own scripts for the modes, their symmetries and their areas", "known_error": "In our tests on 40 insulators, half of 110 measured Raman lines were met within 1.4%, and nine in ten within 7%; the line of largest area was the one that is measured strongest in 8 of 10 crystals (whose spectra we took from memory), and no efficiency was set against a measured one."}, "notes": ["Strongest means of largest area. Widths aren't calculated, and a narrow line may stand taller.", "Only a few kinds of bond are examined in naming a mode's motion, so it may also stretch others.", "The remaining notes are on the crystal's structure and ground state.", "In a wide-gap oxide of Ti, V, Nb, Ta, Mo or W, the gap in r²SCAN is typically 0 to 15% below the measured edge of absorption, by our tests."], "values": {"lines_allowed_by_symmetry": 20, "strongest_line_cm-1": 837, "strongest_line_percent_of_area": 28, "strongest_line_efficiency_1e-9_per_cm_per_sr": 420, "total_efficiency_1e-9_per_cm_per_sr": 1500, "lines": [{"frequency_cm-1": 56, "symmetry": "Eg", "area_percent_of_strongest": 41, "kinetic_energy_and_motion": "Ba 60%, Mo 32%"}, {"frequency_cm-1": 64, "symmetry": "Eg", "area_percent_of_strongest": 15, "kinetic_energy_and_motion": "Ba 88%"}, {"frequency_cm-1": 90, "symmetry": "A1g", "area_percent_of_strongest": 15, "kinetic_energy_and_motion": "Ba 99%"}, {"frequency_cm-1": 107, "symmetry": "Eg", "area_percent_of_strongest": 29, "kinetic_energy_and_motion": "Ba 75%, Mo 15%"}, {"frequency_cm-1": 112, "symmetry": "Eg", "area_percent_of_strongest": 15, "kinetic_energy_and_motion": "Ba 38%, Mo 38%, O 24%"}, {"frequency_cm-1": 143, "symmetry": "Eg", "area_percent_of_strongest": 1, "kinetic_energy_and_motion": "Mo 37%, Ba 34%, O 29%"}, {"frequency_cm-1": 171, "symmetry": "Eg", "area_percent_of_strongest": 2, "kinetic_energy_and_motion": "O 90%; turns Mo₂O₉ groups"}, {"frequency_cm-1": 187, "symmetry": "A1g", "area_percent_of_strongest": "<1", "kinetic_energy_and_motion": "O 100%; bends Mo₂O₉ groups"}, {"frequency_cm-1": 228, "symmetry": "Eg", "area_percent_of_strongest": 3, "kinetic_energy_and_motion": "O 97%; bends Mo₂O₉ groups"}, {"frequency_cm-1": 270, "symmetry": "A1g", "area_percent_of_strongest": 12, "kinetic_energy_and_motion": "Mo 68%, O 31%; bends Mo₂O₉ groups"}, {"frequency_cm-1": 306, "symmetry": "Eg", "area_percent_of_strongest": 32, "kinetic_energy_and_motion": "O 99%; bends Mo₂O₉ groups"}, {"frequency_cm-1": 315, "symmetry": "Eg", "area_percent_of_strongest": 16, "kinetic_energy_and_motion": "O 94%; bends Mo₂O₉ groups"}, {"frequency_cm-1": 383, "symmetry": "A1g", "area_percent_of_strongest": 13, "kinetic_energy_and_motion": "O 81%, Mo 19%; bends Mo₂O₉ groups"}, {"frequency_cm-1": 404, "symmetry": "Eg", "area_percent_of_strongest": 5, "kinetic_energy_and_motion": "O 85%"}, {"frequency_cm-1": 467, "symmetry": "Eg", "area_percent_of_strongest": 16, "kinetic_energy_and_motion": "O 100%; bends Mo₂O₉ groups"}, {"frequency_cm-1": 487, "symmetry": "Eg", "area_percent_of_strongest": "<1", "kinetic_energy_and_motion": "O 99%; stretches Mo–O antisymmetrically"}, {"frequency_cm-1": 550, "symmetry": "A1g", "area_percent_of_strongest": 10, "kinetic_energy_and_motion": "O 92%; stretches Mo–O symmetrically"}, {"frequency_cm-1": 734, "symmetry": "Eg", "area_percent_of_strongest": 15, "kinetic_energy_and_motion": "O 82%, Mo 18%; stretches Mo–O antisymmetrically"}, {"frequency_cm-1": 772, "symmetry": "Eg", "area_percent_of_strongest": 17, "kinetic_energy_and_motion": "O 81%, Mo 18%; stretches Mo–O antisymmetrically"}, {"frequency_cm-1": 837, "symmetry": "A1g", "area_percent_of_strongest": 100, "kinetic_energy_and_motion": "O 96%; stretches Mo–O symmetrically"}], "optical_modes_by_where_symmetry_allows_them": {"Raman": "6A1g + 14Eg", "infrared": "7A2u + 13Eu", "neither Raman nor infrared": "6A1u + 8A2g"}, "mean_electronic_permittivity": 4.13}, "structure": {"cell": {"a": 10.131, "c": 13.934}, "sites": [["Ba", "18e", 0.327, 0, 0.25], ["Mo", "12c", 0, 0, 0.1441], ["O", "18e", 0.8537, 0, 0.25], ["O", "36f", 0.0004, 0.161, 0.4102]], "relaxed_in": "r²SCAN", "starting_structure": "a calculated one from the Alexandria database"}, "ground_state": {"method": "r²SCAN", "program": "dft", "energy_above_hull_meV_per_atom": 8, "magnetic_order": "none"}, "notes_on_the_results": {"notes": ["In the vibration at 837 cm⁻¹, with the largest move of an atom taken as 0.1 Å, the first-order changes of length include +0.01 to +0.11 Å for Mo–O (1.80 to 2.09 Å long, and changing most at 1.80) and −0.09 to 0.00 Å for Ba–O (2.80 to 3.02 Å long, and changing most at 3.00).", "For the three strongest lines, the sites with at least 15% of the kinetic energy are: O2 (91%) in the A1g line at 837 cm⁻¹; Ba (60%) and Mo (32%) in the Eg line at 56 cm⁻¹; O2 (87%) in the Eg line at 306 cm⁻¹. An element's sites are numbered in the structure's order.", "A separate calculation of its harmonic spectrum, by frozen waves, found no imaginary mode at its own wavevectors."]}, "run_times": {"this_property": ["r²SCAN DFPT Γ-point phonons, permittivity and Born charges with their ground state (28 atoms, 3×3×3 k-mesh, further k-points of its own for the field's response): 59 s on 16 vCPUs (AMD EPYC).", "r²SCAN DFPT Raman tensors and χ⁽²⁾ with their ground state (28 atoms, 3×3×3 k-mesh, further k-points of its own for the field's response): 87 s on 16 vCPUs (AMD EPYC).", "Together these used 39 vCPU-minutes."]}}